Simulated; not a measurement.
{"formula": "ZrTaIr6", "space_group": "P4/mmm", "property": "optical response and colour of a metal", "method": {"name": "r²SCAN", "program": "dft", "known_error": "In our tests on 21 metals, its reflectance near 633 nm missed the measured one by 4 percentage points in the median, but by 19 to 28 in copper, TiN and AuAl₂, and in an earlier test by 38 in VN."}, "notes": ["The spectrum is that of independent particles, without local fields or spin–orbit coupling. The free electrons' damping isn't calculated, but taken as 0.1 eV. The transitions between bands are smeared by 0.1 eV, and their lifetimes, which would smooth peaks and dips, are left out.", "A reflectance is a flat surface's at normal incidence, and the colour is that of its mirror reflection in daylight. They and ε are means over polarisations. The film is free-standing and has that mean ε, and the sunlight is AM1.5G. The sphere is far smaller than the wavelength, and a value for a range is a mean over photon energy. The dip is the lowest clear local minimum from 390 to 750 nm, and its place is only rough.", "The lowest plasmon is taken as the first energy at which ε₁ rises through zero with an ε₂ under 2, or under 5 if that zero is sharp. The strongest peak of energy loss can lie far higher. Over 8 eV ε₁ often grazes zero, so the plasmon can be many eV wide, and another zero could have counted. Its energy hasn't been tested against measurement."], "structure": {"cell": {"a": 5.557, "c": 3.92}, "sites": [["Zr", "1a", 0, 0, 0], ["Ta", "1c", 0.5, 0.5, 0], ["Ir", "2f", 0, 0.5, 0], ["Ir", "4k", 0.2552, 0.2552, 0.5]], "relaxed_in": "r²SCAN", "starting_structure": "a guess, made by putting other elements into another crystal's structure, and relaxing or resizing it with learned potentials"}, "values": {"unscreened_plasma_energy_of_free_electrons_eV": 5.6, "polarisation_of_plasmon_and_onset": "none, as they are those of the mean ε", "lowest_plasmon_eV": 14.04, "interband_onset_eV": null, "reflectance_percent": {"450 nm": 60, "550 nm": 52, "633 nm": 48, "650 nm": 48}, "permittivity_at_633_nm": {"ε1": 13, "ε2": 19}, "dip_in_reflectance": {"wavelength_nm": 700, "reflectance_percent": 48}, "interband_ε2": {"0.5 eV": 34, "0.75 eV": 26, "1 eV": 30, "1.25 eV": 37, "1.5 eV": 24, "2 eV": 19, "3 eV": 30, "5 eV": 13}, "colour_CIELAB": {"L*": 77, "a*": -2, "b*": -6, "C*": 7}, "sunlight_absorbed_by_an_opaque_piece_percent": 42, "daylight_through_a_10_nm_film_percent": 17, "width_of_hyperbolic_range_eV": 0.0, "absorption_of_a_small_sphere_in_water_um2_per_um3": {"400 to 700 nm": 6.8, "700 to 1350 nm": 4.8}, "mean_interband_ε2_from_800_to_2500_nm": 30}, "ground_state": {"method": "r²SCAN", "program": "dft", "energy_above_hull_meV_per_atom": 0, "magnetic_order": "none"}, "notes_on_the_results": {"notes": ["The free electrons' plasma energy is 5.60 eV (5.6 across c and 5.7 along c). The mean ε₁ first rises through zero at 0.93 eV, but with an ε₂ of 31 that is too damped to count as a plasmon. The lowest zero that is sharp, or has little loss, is the plasmon at 14.04 eV.", "Up to 8 eV, the mean ε₂ of the transitions between bands has local peaks of 40 at 1.2 eV, 36 at 2.8 eV and 33 at 3.7 eV. It is already over 1 at 0.3 eV, the lowest energy that is looked at, so no onset is given. A clear window, in which it stays under 1 just above the plasmon, is looked for only where the plasmon lies under 5 eV.", "Between 0.5 and 5 eV, a small sphere of it in water absorbs with its most prominent peak at 1.64 eV, where its cross-section for each volume is 7.5 μm² per μm³ and ε is 4.1 + 19i for the polarisation that absorbs most. By 5 eV that cross-section has risen further, to 34. The sphere's plasmon needs ε₁ near −3.5 and a small ε₂.", "From 1.39 eV to 1.55 eV, ε₁ is negative for one polarisation and positive for another, and that is the widest of several such stretches. But to count as hyperbolic it has to be larger in size than ε₂ in both, and no such range is 0.05 eV wide. Within that stretch it comes nearest at 1.51 eV, where ε is 1.6 + 25i across c and −1.6 + 24i along c.", "The remaining notes are on the crystal's structure and ground state.", "An estimate puts this formula's other structure higher. It rests on a stored DFT result in the DFT code's r²SCAN."]}, "run_times": {"this_property": ["r²SCAN single point with independent-particle optics (8 atoms, 504 k-points, 252-point k-mesh for the optics, 144 bands, k·p interpolation between the k-points): 2.0 min on 4 vCPUs (AMD EPYC)."]}}